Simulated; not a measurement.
{"formula": "CsCe2(PO4)3", "space_group": "R-3c", "property": "relaxed structure and formation energy", "method": {"name": "r²SCAN", "program": "dft", "known_error": "On oxides and halides in our tests, it missed measured formation enthalpies by 0.07 eV per atom and volumes by 1% on average. Its competing phases and elements may have used any of our builds. Put on one zero, their energies agreed within 0.13 meV per atom in nine of ten, but about one magnetic run in fifty ended in another state."}, "notes": ["A learned potential took the relaxation's first steps, and DFT finished it. No distortion of lower symmetry was looked for, except any that an order of spins or orbitals brings, so the crystal may be unstable against one.", "The hull is built from a list of measured and predicted phases of these elements, in the same method. Most of those were relaxed by a learned potential and then loosely by DFT, which in a few left the potential's cell as it was.", "A label such as O1 counts that element's sites, in the structure's order.", "The formation energy is relative to bcc Cs, fcc Ce, black P (measured enthalpies usually start from red P or else from white P, which lies higher) and O₂ molecules.", "The gap in r²SCAN is typically 20 to 30% too narrow, by our tests."], "structure": {"cell": {"a": 9.026, "c": 26.223}, "sites": [["Cs", "6b", 0, 0, 0], ["Ce", "12c", 0, 0, 0.1538], ["P", "18e", 0.2881, 0, 0.25], ["O", "36f", 0.0223, 0.2054, 0.8995], ["O", "36f", 0.059, 0.2219, 0.2047]], "relaxed_in": "r²SCAN", "before_relaxation": {"source": "a guess, made by putting other elements into another crystal's structure, and relaxing or resizing it with learned potentials", "space_group": "R-3c", "cell": {"a": 9.021, "c": 26.19}, "sites": [["Cs", "6b", 0, 0, 0], ["Ce", "12c", 0, 0, 0.1529], ["P", "18e", 0.2855, 0, 0.25], ["O", "36f", 0.0255, 0.2081, 0.8999], ["O", "36f", 0.058, 0.2195, 0.2046]]}}, "values": {"formation_energy_eV_per_atom": -2.913, "energy_above_hull_meV_per_atom": 0, "cohesive_energy_eV_per_atom": 5.85, "band_gap_eV": 1.86, "gap_is_direct": true, "least_direct_gap_eV": 1.86, "density_g_per_cm3": 3.76, "volume_Å3_per_atom": 17.13, "magnetic_order": "none", "dimensions_of_bonding": 3, "is_polar": false, "nearest_neighbours_Å": {"P–O": 1.54, "Ce–O": 2.24, "Cs–O": 3.17}, "neighbours": {"Cs": "12 O (6 at 3.17 and 6 at 3.65 Å) [6 more O at 4.28 Å]", "Ce": "6 O (3 at 2.24 and 3 at 2.25 Å) [CeO₆ octahedron, angles 85 to 98°]", "P": "4 O at 1.54 Å", "O1": "1 P at 1.54 Å, 1 Ce at 2.25 Å and 1 Cs at 3.17 Å", "O2": "1 P at 1.54 Å, 1 Ce at 2.24 Å and 1 Cs at 3.65 Å"}, "shortest_distances_of_other_pairs_Å": {"Cs–P": 3.9}, "lowest_mixture_of_other_formulas": [{"formula": "Ce2O(PO4)2", "space_group": "Cmce", "share_of_atoms": 0.722, "formation_energy_eV_per_atom": -3.044, "structure_is_by_analogy": true}, {"formula": "CsPO3", "space_group": "P2_1/c", "share_of_atoms": 0.278, "formation_energy_eV_per_atom": -2.452, "structure_is_from": "the Materials Project"}], "energy_above_that_mixture_meV_per_atom": -33}, "notes_on_the_results": {"notes": ["Through its 6 O, Ce shares corners with 6 P. Through its 4 O, P shares corners with 4 Ce. That count leaves out Cs.", "Another structure of this formula, one built by analogy with a form of CsTh₂P₃O₁₂, in space group C2/c, lies 6 meV per atom above the crystal.", "The relaxed crystal is itself among the listed phases, one built by analogy with a form of CsZr₂P₃O₁₂.", "No moments survive from a start with parallel spins.", "The band gap is direct, at Γ."]}, "run_times": {"relaxation_and_ground_state": ["The learned potential PET-MAD, first guess at the structure, which DFT may not use (36 atoms): 15 s on 4 vCPUs (AMD EPYC).", "r²SCAN single point (36 atoms, 16 k-points, spin-polarised): 45 s on 4 vCPUs (Intel Xeon).", "r²SCAN single point (36 atoms, 4×4×4 k-mesh): 18 s on 16 vCPUs (Intel Xeon).", "r²SCAN relaxation (36 atoms, 16 k-points, 7 steps): 22 s on 16 vCPUs (Intel Xeon).", "r²SCAN single point with band energies (36 atoms, 16 k-points, bands at 26 k-points): 12 s on 16 vCPUs (Intel Xeon).", "r²SCAN single point with band energies (36 atoms, 16 k-points, bands at 3 k-points): 27 s on 4 vCPUs (Intel Xeon).", "Together these used 20 vCPU-minutes."]}}